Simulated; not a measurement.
{"series": "As on O's site in different crystals, at a charge of −1, as a scatterer of heat", "what_changes": "the host, in order of its own conductivity", "about": "These values are gathered from the members' own records, and the series may have further members that aren't given here. A pair of members is compared in the methods that have both. The methods disagree on it if two put it in opposite orders, each by more than any stated margin, and it's otherwise too close to tell if one is within that margin. Signs are counted likewise. A percentage is null where the mean size is within the margin. Agreement between methods doesn't show that they're right.", "quantities": [{"quantity": "the thermal resistivity that 1e20 defects per cm³ add at 300 K, in m K/kW", "methods_and_checks": ["Each value is from VASP's force constants in that method, our T-matrix for one defect, and phono3py's Boltzmann equation, with our own sum over the three lowest branches. HSE06 and PBEsol take part of their force constants from r²SCAN, so the three aren't independent. Scattering by free carriers is left out, and for dopants that give them the measured added resistivity is typically four times r²SCAN's. For other impurities r²SCAN's is typically off by a factor of 1.6, either way. Both missed our pass mark of 1.5. Defects nearly always lower the conductivity, so the tally of signs says little here."], "members": [{"member": "monoclinic HfO2", "note": "It's at 4e (0.4295, 0.1655, 0.6568). In r²SCAN the guest has moved 0.9 Å off the site of the O that it replaces, so it isn't a plain substitution.", "r²SCAN": 28.8, "HSE06": 29.1, "PBEsol": 27.6}, {"member": "α-Ga2O3", "r²SCAN": 25.8, "HSE06": 27.9, "PBEsol": 27.4}, {"member": "β-Ga2O3", "note": "It's at 4i (0.4963, 0, 0.7561). In r²SCAN the guest has moved 0.6 Å off the site of the O that it replaces, so it isn't a plain substitution.", "r²SCAN": 18.1, "HSE06": 18.6, "PBEsol": 18.5}, {"member": "ordered InGaZnO4", "note": "It's at 3a (0, 0, 0.3548).", "r²SCAN": 15.2, "HSE06": 15.3, "PBEsol": 16.5}, {"member": "Al2O3", "r²SCAN": 14.5, "HSE06": 14.7, "PBEsol": 14.9}, {"member": "ZnO", "r²SCAN": 16.6, "HSE06": 15.3, "PBEsol": 18.3}, {"member": "MgO", "r²SCAN": 10.9, "HSE06": 10.9, "PBEsol": 11.6}, {"member": "BeO", "r²SCAN": 4.94, "HSE06": 4.72, "PBEsol": 4.62}], "agreement": {"all methods": {"on_each_member's_sign": {"agree": 8, "disagree": 0}, "on_each_pair's_order": {"agree": 27, "disagree": 0, "too_close_to_tell": 1}}, "HSE06 against r²SCAN": {"on_each_member's_sign": {"agree": 8, "disagree": 0}, "on_each_pair's_order": {"agree": 27, "disagree": 0, "too_close_to_tell": 1}, "mean_difference": 0.21, "mean_absolute_difference_as_percent_of_the_mean_size": 3.5, "mean_absolute_difference_in_changes_between_members_as_percent_of_their_mean_size": 11.2}, "PBEsol against r²SCAN": {"on_each_member's_sign": {"agree": 8, "disagree": 0}, "on_each_pair's_order": {"agree": 28, "disagree": 0}, "mean_difference": 0.572, "mean_absolute_difference_as_percent_of_the_mean_size": 5.7, "mean_absolute_difference_in_changes_between_members_as_percent_of_their_mean_size": 13.0}}}, {"quantity": "the fall in the conductivity, as a mean over directions, at 300 K with 1e20 defects per cm³, in per cent", "methods_and_checks": ["Each value is from VASP's force constants in that method, our T-matrix for one defect, and phono3py's Boltzmann equation, with our own sum over the three lowest branches. HSE06 and PBEsol take part of their force constants from r²SCAN, so the three aren't independent. Scattering by free carriers is left out, and for dopants that give them the measured added resistivity is typically four times r²SCAN's. For other impurities r²SCAN's is typically off by a factor of 1.6, either way. Both missed our pass mark of 1.5. Defects nearly always lower the conductivity, so the tally of signs says little here."], "members": [{"member": "monoclinic HfO2", "note": "It's at 4e (0.4295, 0.1655, 0.6568). In r²SCAN the guest has moved 0.9 Å off the site of the O that it replaces, so it isn't a plain substitution.", "r²SCAN": 27.3, "HSE06": 27.5, "PBEsol": 26.7}, {"member": "α-Ga2O3", "r²SCAN": 29.4, "HSE06": 28.9, "PBEsol": 29.3}, {"member": "β-Ga2O3", "note": "It's at 4i (0.4963, 0, 0.7561). In r²SCAN the guest has moved 0.6 Å off the site of the O that it replaces, so it isn't a plain substitution.", "r²SCAN": 25.6, "HSE06": 23.4, "PBEsol": 24.1}, {"member": "ordered InGaZnO4", "note": "It's at 3a (0, 0, 0.3548).", "r²SCAN": 27.2, "HSE06": 28.1, "PBEsol": 27.8}, {"member": "Al2O3", "r²SCAN": 36.1, "HSE06": 35.0, "PBEsol": 34.8}, {"member": "ZnO", "r²SCAN": 43.1, "HSE06": 44.1, "PBEsol": 44.5}, {"member": "MgO", "r²SCAN": 35.5, "HSE06": 35.8, "PBEsol": 37.0}, {"member": "BeO", "r²SCAN": 63.2, "HSE06": 64.0, "PBEsol": 62.9}], "agreement": {"margin": 1.0, "all methods": {"on_each_member's_sign": {"agree": 8, "disagree": 0}, "on_each_pair's_order": {"agree": 25, "disagree": 0, "too_close_to_tell": 3}}, "HSE06 against r²SCAN": {"on_each_member's_sign": {"agree": 8, "disagree": 0}, "on_each_pair's_order": {"agree": 25, "disagree": 0, "too_close_to_tell": 3}, "mean_difference": -0.075, "mean_absolute_difference_as_percent_of_the_mean_size": 2.4, "mean_absolute_difference_in_changes_between_members_as_percent_of_their_mean_size": 9.7}, "PBEsol against r²SCAN": {"on_each_member's_sign": {"agree": 8, "disagree": 0}, "on_each_pair's_order": {"agree": 26, "disagree": 0, "too_close_to_tell": 2}, "mean_difference": -0.0375, "mean_absolute_difference_as_percent_of_the_mean_size": 2.5, "mean_absolute_difference_in_changes_between_members_as_percent_of_their_mean_size": 10.2}}}, {"quantity": "the guest's mean stiffness against being moved alone, as a change in per cent from that of the atom that it replaces", "methods_and_checks": ["Each value is from VASP's force constants in that method, our T-matrix for one defect, and phono3py's Boltzmann equation, with our own sum over the three lowest branches. HSE06 and PBEsol take part of their force constants from r²SCAN, so the three aren't independent. Scattering by free carriers is left out, and for dopants that give them the measured added resistivity is typically four times r²SCAN's. For other impurities r²SCAN's is typically off by a factor of 1.6, either way. Both missed our pass mark of 1.5."], "members": [{"member": "monoclinic HfO2", "note": "It's at 4e (0.4295, 0.1655, 0.6568). In r²SCAN the guest has moved 0.9 Å off the site of the O that it replaces, so it isn't a plain substitution.", "r²SCAN": 17.0, "HSE06": 15.0, "PBEsol": 12.0}, {"member": "α-Ga2O3", "r²SCAN": 63.0, "HSE06": 64.0, "PBEsol": 63.0}, {"member": "β-Ga2O3", "note": "It's at 4i (0.4963, 0, 0.7561). In r²SCAN the guest has moved 0.6 Å off the site of the O that it replaces, so it isn't a plain substitution.", "r²SCAN": 9.0, "HSE06": 10.0, "PBEsol": 9.0}, {"member": "ordered InGaZnO4", "note": "It's at 3a (0, 0, 0.3548).", "r²SCAN": 25.0, "HSE06": 25.0, "PBEsol": 22.0}, {"member": "Al2O3", "r²SCAN": 65.0, "HSE06": 64.0, "PBEsol": 64.0}, {"member": "ZnO", "r²SCAN": 20.0, "HSE06": 20.0, "PBEsol": 17.0}, {"member": "MgO", "r²SCAN": 104.0, "HSE06": 101.0, "PBEsol": 104.0}, {"member": "BeO", "r²SCAN": 44.0, "HSE06": 39.0, "PBEsol": 37.0}], "agreement": {"margin": 2.0, "all methods": {"on_each_member's_sign": {"agree": 8, "disagree": 0}, "on_each_pair's_order": {"agree": 27, "disagree": 0, "too_close_to_tell": 1}}, "HSE06 against r²SCAN": {"on_each_member's_sign": {"agree": 8, "disagree": 0}, "on_each_pair's_order": {"agree": 27, "disagree": 0, "too_close_to_tell": 1}, "mean_difference": -1.12, "mean_absolute_difference_as_percent_of_the_mean_size": 3.7, "mean_absolute_difference_in_changes_between_members_as_percent_of_their_mean_size": 6.6}, "PBEsol against r²SCAN": {"on_each_member's_sign": {"agree": 8, "disagree": 0}, "on_each_pair's_order": {"agree": 27, "disagree": 0, "too_close_to_tell": 1}, "mean_difference": -2.38, "mean_absolute_difference_as_percent_of_the_mean_size": 5.5, "mean_absolute_difference_in_changes_between_members_as_percent_of_their_mean_size": 8.1}}}]}